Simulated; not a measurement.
{"formula": "Sc4Pt5", "space_group": "P6_3/mcm", "property": "optical response and colour of a metal", "method": {"name": "r²SCAN", "program": "dft", "known_error": "In our tests on 21 metals, its reflectance near 633 nm missed the measured one by 4 percentage points in the median, but by 19 to 28 in copper, TiN and AuAl₂, and in an earlier test by 38 in VN."}, "notes": ["The spectrum is that of independent particles, without local fields or spin–orbit coupling. The free electrons' damping isn't calculated, but taken as 0.1 eV. The transitions between bands are smeared by 0.1 eV, and their lifetimes, which would smooth peaks and dips, are left out.", "A reflectance is a flat surface's at normal incidence, and the colour is that of its mirror reflection in daylight. They and ε are means over polarisations. The film is free-standing and has that mean ε, and the sunlight is AM1.5G. The sphere is far smaller than the wavelength, and a value for a range is a mean over photon energy.", "The lowest plasmon is taken as the first energy at which ε₁ rises through zero with an ε₂ under 2, or under 5 if that zero is sharp. The strongest peak of energy loss can lie far higher. Over 8 eV ε₁ often grazes zero, so the plasmon can be many eV wide, and another zero could have counted. Its energy hasn't been tested against measurement."], "structure": {"cell": {"a": 7.999, "c": 5.683}, "sites": [["Sc", "2b", 0, 0, 0], ["Sc", "6g", 0.3673, 0, 0.25], ["Pt", "4d", "1/3", "2/3", 0], ["Pt", "6g", 0.7031, 0, 0.25]], "relaxed_in": "r²SCAN", "starting_structure": "a calculated one from the Alexandria database"}, "values": {"unscreened_plasma_energy_of_free_electrons_eV": 3.34, "least_unscreened_plasma_energy_over_polarisations_eV": 3.24, "polarisation_of_plasmon_and_onset": "none, as they are those of the mean ε", "lowest_plasmon_eV": 12.02, "interband_onset_eV": null, "reflectance_percent": {"450 nm": 52, "550 nm": 54, "633 nm": 58, "650 nm": 60}, "permittivity_at_633_nm": {"ε1": -4.4, "ε2": 21}, "interband_ε2": {"0.5 eV": 64, "0.75 eV": 52, "1 eV": 40, "1.25 eV": 37, "1.5 eV": 31, "2 eV": 20, "3 eV": 14, "5 eV": 12}, "plasmonic_quality_−ε1/ε2_at_633_nm": 0.21, "colour_CIELAB": {"L*": 79, "a*": 0, "b*": 2, "C*": 2}, "sunlight_absorbed_by_an_opaque_piece_percent": 41, "daylight_through_a_10_nm_film_percent": 22, "width_of_hyperbolic_range_eV": 0.0, "absorption_of_a_small_sphere_in_water_um2_per_um3": {"400 to 700 nm": 15, "700 to 1350 nm": 4.3}, "mean_interband_ε2_from_800_to_2500_nm": 44}, "ground_state": {"method": "r²SCAN", "program": "dft", "energy_above_hull_meV_per_atom": 91, "magnetic_order": "none"}, "notes_on_the_results": {"notes": ["The free electrons' plasma energy is 3.34 eV (3.2 across c and 3.5 along c). The mean ε₁ first rises through zero at 0.90 eV, but with an ε₂ of 45 that is too damped to count as a plasmon. The lowest zero that is sharp, or has little loss, is the plasmon at 12.02 eV.", "Up to 8 eV, the mean ε₂ of the transitions between bands has a local peak of 12 at 5.0 eV. It is already over 1 at 0.3 eV, the lowest energy that is looked at, so no onset is given. A clear window, in which it stays under 1 just above the plasmon, is looked for only where the plasmon lies under 5 eV.", "At 633 nm, depending on the polarisation, it reflects 56% across c and 63% along c, a contrast of 6 points by the unrounded values.", "Between 0.5 and 5 eV, a small sphere of it in water absorbs with its most prominent peak at 4.60 eV, where its cross-section for each volume is 48 μm² per μm³ and ε is −1.3 + 7.6i for the polarisation that absorbs most. The sphere's plasmon needs ε₁ near −3.5 and a small ε₂.", "From 1.09 eV to 1.76 eV, ε₁ is negative for one polarisation and positive for another, and that is the widest of several such stretches. But to count as hyperbolic it has to be larger in size than ε₂ in both, and no such range is 0.05 eV wide. Within that stretch it comes nearest at 1.51 eV, where ε is −7.2 + 31i across c and 7.8 + 33i along c."]}, "run_times": {"this_property": ["r²SCAN single point with independent-particle optics (18 atoms, 288 k-points, 319 bands, k·p interpolation between the k-points): 6.8 min on 4 vCPUs (Intel Xeon)."]}}